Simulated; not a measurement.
{"formula": "Y2ScCu4Si4", "space_group": "Immm", "property": "electric field gradients and quadrupole couplings", "method": {"name": "r²SCAN", "program": "dft", "known_error": "In our tests on 74 crystals, 83 quadrupole couplings of various elements lay typically 10% from the measured ones, and within 25% four times in five, though small ones can be far off."}, "notes": ["The gradients are for atoms at rest. Vzz is the tensor's principal value of largest size. A coupling is the size of eQVzz/h, for the isotope's tabulated quadrupole moment Q (Stone, IAEA, INDC(NDS)-0833, 2021). A site's number counts its element's sites in the structure's order."], "caution": "Some of these results are doubtful; see the notes after them.", "structure": {"cell": {"a": 4.107, "b": 6.403, "c": 13.527}, "sites": [["Y", "4i", 0, 0, 0.37], ["Sc", "2b", 0, 0.5, 0.5], ["Cu", "8l", 0, 0.1903, 0.1686], ["Si", "4g", 0, 0.3084, 0], ["Si", "4j", 0.5, 0, 0.2128]], "relaxed_in": "r²SCAN", "starting_structure": "a calculated one from the Open Quantum Materials Database"}, "values": {"sites": {"Y": {"Vzz_1e21_V_per_m2": 3.24, "asymmetry": 0.15}, "Sc": {"Vzz_1e21_V_per_m2": 1.74, "asymmetry": 0.66, "isotope": "45Sc", "quadrupole_coupling_size_MHz": 9.24, "highest_NQR_line_MHz": 1.89}, "Cu": {"Vzz_1e21_V_per_m2": -2.44, "asymmetry": 0.58, "Vzz_axis": "at 47° to its shortest bond (to Si)", "isotope": "63Cu", "quadrupole_coupling_size_MHz": 13.0, "highest_NQR_line_MHz": 6.85}, "Si1": {"Vzz_1e21_V_per_m2": 2.68, "asymmetry": 0.23}, "Si2": {"Vzz_1e21_V_per_m2": 2.54, "asymmetry": 0.41}}}, "ground_state": {"method": "r²SCAN", "program": "dft", "energy_above_hull_meV_per_atom": 34, "magnetic_order": "none"}, "notes_on_the_results": {"notes": ["By Löwdin's projections, Cu's d orbitals hold 9.69 electrons, and dxy + dx²−y² − (dxz + dyz)/2 − dz² is +0.02, with z along the axis of Vzz. These counts move charge from anions to cations, so they compare only between sites with like neighbours, and to about 0.03 electron. A positive imbalance makes Vzz more positive, but uneven p orbitals, which aren't counted, often outweigh it.", "At Y, Sc, Si1 and Si2, a coarser mesh of k-points may change the gradient by up to a quarter, or by 0.04 × 10²¹ V/m² where it is small."]}, "run_times": {"this_property": ["r²SCAN single point with electric field gradients (11 atoms, 1,080 k-points): 17 s on 16 vCPUs (AMD EPYC).", "r²SCAN single point with electric field gradients (11 atoms, 480 k-points): 25 s on 4 vCPUs (AMD EPYC).", "r²SCAN single point (11 atoms, 480 k-points): 39 s on 4 vCPUs (AMD EPYC).", "Together these used 8.8 vCPU-minutes."]}}